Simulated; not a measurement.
{"formula": "La2W2O9", "space_group": "P-1", "property": "point defect", "of": {"defect": "Cl on O's site", "site": ["O", "2i", 0.2275, 0.8181, 0.0887]}, "method": {"name": "r²SCAN supercell at one k-point, searched from several starting structures in PBEsol, relaxed in VASP, given its energies by single points in our DFT code, corrected for its size, and set against HSE06's band edges", "program": "VASP 6.6.1 for the supercells' structures, with our DFT code for their energies, our DFT code for the band edges and the permittivity, and pydefect 0.10.1 for the correction", "known_error": "Twenty donors' levels were 0.15 eV from measured ones on average, but the seven deeper than 0.1 eV were 0.4 off and the worst 1.4; formation energies were 0.5 eV off for Schottky and Frenkel pairs, nearly all in halides, and a like calculation of neutral oxygen vacancies was 0.8 eV off. All those tests but the oxygen vacancies' had VASP's energies for the supercells, and not our DFT code's. The cells weren't relaxed again in our DFT code, which would usually change the energies only slightly. A capture's relaxation and emission peak are more sensitive to that."}, "notes": ["Only the nearest neighbours are listed, so longer bonds may be left out. In such a compound of W, HSE06's gap may be too wide as well as too narrow, and the levels' depths err with it. The edges' error also passes into the formation energies of charged states, and of those with a shallow or localised carrier.", "The remaining notes are on the crystal's structure and ground state.", "In a wide-gap oxide of Ti, V, Nb, Ta, Mo or W, the gap in r²SCAN is typically 0 to 15% below the measured edge of absorption, by our tests."], "caution": "Some of these results are doubtful; see the notes after them.", "values": {"host_band_gap_eV": 4.49, "stable_charges": [1, 0], "further_charges_may_be_stable": true, "transition_levels": [{"charges": "+1/0", "above_valence_band_eV": 3.62, "below_conduction_band_eV": 0.87, "kind": "electron localised at the defect"}], "formation_energy_with_fermi_level_at_valence_band_top_eV": {"+1": -2.12, "0": 1.5}, "formation_energy_with_fermi_level_in_mid_gap_eV": 0.12, "growth_for_these_energies": {"favours_the_defect": "most", "chemical_potentials_from_elements_at_0_K_eV": {"Cl": -2.08, "O": -3.12}, "in_equilibrium_with": ["solid WO₂ from the Materials Project", "solid W₁₈O₄₉ from the Materials Project", "solid La₃WO₆Cl₃ from the Materials Project"]}, "unpaired_electrons": {"+1": 0, "0": 1}, "capture_of_a_carrier": {"charge_before": 0, "captures": "hole", "zero_phonon_line_eV": 3.62, "relaxation_energy_eV": 0.83, "mean_phonon_energy_meV": 75, "huang_rhys_factor": 11.1, "classical_barrier_to_nonradiative_capture_eV": 2.36, "emission_peak_if_radiative_eV": 2.79, "emission_width_at_300_K_eV": 0.62}}, "structure": {"cell": {"a": 7.048, "b": 7.292, "c": 7.304, "alpha": 70.42, "beta": 83.41, "gamma": 84.98}, "sites": [["La", "2i", 0.124, 0.4123, 0.2708], ["La", "2i", 0.3427, 0.8486, 0.742], ["W", "2i", 0.2219, 0.9385, 0.2711], ["W", "2i", 0.3435, 0.3543, 0.7971], ["O", "2i", 0.0091, 0.0955, 0.2288], ["O", "2i", 0.1581, 0.7459, 0.4909], ["O", "2i", 0.1545, 0.354, 0.65], ["O", "2i", 0.1818, 0.5282, 0.9038], ["O", "2i", 0.2275, 0.8181, 0.0887], ["O", "2i", 0.3127, 0.0899, 0.4166], ["O", "2i", 0.3564, 0.1973, 0.0544], ["O", "2i", 0.4786, 0.4649, 0.292], ["O", "2i", 0.4873, 0.1542, 0.7233]], "relaxed_in": "r²SCAN", "starting_structure": "a measured one from the Crystallography Open Database"}, "ground_state": {"method": "r²SCAN", "program": "our DFT code", "energy_above_hull_meV_per_atom": 0, "magnetic_order": "none"}, "notes_on_the_results": {"notes": ["Charges from +1 to −1 were calculated, in a supercell of 78 atoms whose images lie 9.7 Å apart. There, at one mean-value k-point, away from Γ, VASP relaxed nine defect structures with PBEsol, and then, with r²SCAN, the best at each charge that the defect held. A relaxation stops, often at its first step in the second functional, once it is predicted to gain under 4 meV more in the first or 8 meV in the second, and that gain is counted. One that runs out of steps may have up to 50 meV left. The size correction (after Kumagai and Oba) uses a static permittivity of 15 to 39 by axis. Of three sites it is on the one that is lowest at a charge of +1, by 0.70 and 1.36 eV in PBEsol. Its other charges were started only there, and on another site its levels may differ. Of the nine sites that O has, only three were calculated.", "Aligned by the mean electrostatic potential, HSE06's valence-band top lies 0.69 eV below r²SCAN's, and its conduction-band bottom 0.41 eV above r²SCAN's, whose gap is 3.39 eV with the supercell's settings. These values leave out spin–orbit coupling, which narrows the ground state's gap by 0.02 eV. Unless it is said below, a deep level stays put while those edges move, so its depth changes by that edge's shift.", "The formation energies and levels are from single points in our DFT code with r²SCAN, at the same k-point, on the structures that VASP relaxed: the perfect cell's and the defect's at charges of +1 and 0, and also as the trapped electron distorts it. The elements' energies are our DFT code's too, as the chemical potentials are. The structures, the spins, the orbitals that decide which states count and the relaxation that follows a capture are VASP's. So are r²SCAN's own gap and band edges above, and the energy by which the perfect crystal traps a carrier, which therefore compares only roughly with the energies here.", "At the level (+1/0) the electron is localised on a single W (one with 1 Cl and 5 O neighbours). Its energy is taken from the orbital that it fills, in the distorted cell with that orbital empty, since r²SCAN would spread it out, and moves with the conduction-band bottom from r²SCAN to HSE06. It isn't known whether the defect can turn negative, since no starting structure put a second electron into the first one's distortion.", "At a charge of +1, it has 1 W at 2.40 Å, 3 O at 2.71 to 2.91 Å and 2 La at 2.84 to 3.01 Å, where O had 1 W at 1.82 Å, 2 La at 2.51 to 2.93 Å and 3 O at 2.83 to 2.92 Å, and lies 0.5 Å off the site. At a charge of 0 the defect has the localised electron. 68% of its orbital is on one W, with 16% in all on two O nearby. The W's 5 bonds to O, of 1.78 to 2.14 Å, lengthen by between 0.02 and 0.08 Å, and its bond to Cl, of 2.40 Å, hardly changes.", "At a charge of 0 the defect can capture a hole from the valence-band top, which frees 3.62 eV. The atoms then move, by 3.0 amu^½ Å in mass-weighted distance, and give 0.83 eV to phonons, so the emission peaks at 2.79 eV. Of that relaxation, 0.31 eV is the correction for the cell's size, mostly for the ions' polarisation beyond it. The motion and its forces are only those within the cell. By the forces that set off that motion, the phonons' mean energy is 75 meV, and so the Huang–Rhys factor is 11. That makes the band 0.59 eV wide at half its height in the cold, and 0.62 eV at 300 K. The two states' parabolas cross 2.4 eV up, which is the classical barrier to capture without light. Any error in HSE06's gap passes into these energies. Stiff modes rule the phonons' mean energy, so the Huang–Rhys factor is a lower bound. The hole is taken from its band's edge, though by this method it first traps itself in this crystal, by 0.83 eV, which would lower the zero-phonon line by as much. In our tests in GaN, this method's emission peaks were 0.15 to 0.9 eV too low.", "At a charge of −1 the extra electrons spread widely from each of the search's usual starting structures that settled in PBEsol, whose conduction band lies too low. A DX centre isn't ruled out.", "By this method an electron also traps itself in the perfect crystal, by 0.61 eV, so no more than the rest of its depth binds it to the defect.", "Cl₂ and O₂ are taken as no richer than at 1000 K and 1 bar, and all else is at 0 K. With the Fermi level less than 2.12 eV above the valence-band top its energy is below zero, so it would form until it had pushed the Fermi level back.", "Another form of this crystal is 4 meV per atom lower, so this one may be unstable to a distortion that this supercell can't hold."]}, "run_times": {"this_property": ["Our DFT code, r²SCAN single point, 5 runs: from 26 s (26 atoms, 36 k-points) to 2.0 min (78 atoms, 1 k-point, spin-polarised) on 4 vCPUs (Intel Xeon), summing to 5.0 min.", "Our DFT code, HSE06 single point with band energies (26 atoms, 3×3×3 k-mesh, bands at 1 k-point): 2.2 min on 16 vCPUs (AMD EPYC).", "Our DFT code, r²SCAN single point with band energies, 2 runs (26 atoms, 60 k-points): 65 s (bands at 4 k-points) and 82 s (bands at 13 k-points) on 4 vCPUs (Intel Xeon).", "Our DFT code, r²SCAN DFPT Γ-point phonons, permittivity and Born charges with their ground state (26 atoms, 36 k-points, further k-points of its own for the field's response): 6 s on one H100 GPU.", "pydefect, finite-size charge corrections, 13 runs: 2 to 5 s each on 4 vCPUs (AMD EPYC), summing to 42 s.", "Its runs, timed or not, include those on the perfect crystal, and any on an element, but not those behind its hull of competing phases."]}}